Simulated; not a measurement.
{"film": "amorphous In–Ga–Zn oxide (In:Ga:Zn = 3:1:1)", "defect": "one added H", "method": "Plane-wave PAW DFT in VASP 6.6.1, with the potentials In_d, Ga_d_GW, Zn, O and H, at 450 eV, in a periodic amorphous cell of about 72 metal atoms, made self-consistent at the one k-point (¼, ¼, ¼). Each run begins with a rough one in PBEsol, which in a charged cell gives a BRMIX warning, as it starts from neutral atoms. Every run is a single point at a structure that r²SCAN relaxed in our DFT code, in a cell that a learned potential had quenched. A defect's structure is a minimum from a search about one site. It needn't be the lowest there, nor its charge the stable one. The cell has one defect for about 100 O, and a uniform background cancels any charge. Its O are matched to the perfect film's by the least movement, which also names any vacant site, and a distance from the defect is from the nearest of that site and its H. r²SCAN and LAK are meta-GGAs, and HSE06 is a screened hybrid. A hyperfine coupling, as ESR or ENDOR sees it, is between the cell's one unpaired electron and a nucleus, with the atoms at rest, scalar relativity and no spin–orbit coupling. It has an isotropic (Fermi contact) part and a dipolar one, and its principal values include both. The core's polarisation is included for O, and left out for the metals. The nuclear g-factors are 5.586 for ¹H, −0.758 for ¹⁷O, 1.231 for ¹¹⁵In, 1.344 for ⁶⁹Ga and 0.350 for ⁶⁷Zn, from PySCF's table. An atom's spin is that within its own sphere, so the atoms' spins add up to less than one, and H's small sphere holds only about 37% of a neutral H atom's. The spread is the share of the atoms over which the spin lies, by the participation ratio of their spins' sizes. The pattern's standard deviation is that in field of all the ESR lines together, resolved splittings included, from the couplings of all the cell's In, Ga and H, taken as those isotopes, over all directions, at a g of 2 and in a much greater field. It isn't one line's width, and where one nucleus gives most of it, ESR may see separate lines. In, Ga and Zn count as bonded to O within 2.65, 2.35 and 2.5 Å, and to H within 2.45, 2.2 and 2.25, and H to O within 1.3.", "film's_making": "The film is modelled by 8 cubic, periodic and stoichiometric cells of 168 atoms, with no surface and no hydrogen of their own. A learned potential cooled each from a melt, at 10 K/ps from 1,900 to 700 K, at no pressure. r²SCAN relaxed the cells to zero pressure, though a cube keeps a shear stress of about 1 GPa, and aged them: it put a vacancy (neutral, and +2) or a proton at each O, or a hydride beside each metal atom, relaxed, undid that and relaxed again, and kept any form that was over 0.04 eV lower with no O–O or metal–metal bond. A wider search can still find lower ones. A sputtered or ALD film isn't made so, and its structure may differ.", "known_errors": "Such a form is almost never the stable one, and many sites have none. Of about 2,100, 99% lay over the mean of the two neighbouring charges in HSE06, and a neutral H atom by 1.7 to 3.2 eV. In eight small radicals in r²SCAN, each element's largest principal values were on average within 3% of those of PySCF with all electrons. In another, whose spin lies in a p orbital of O, r²SCAN's isotropic part there was 50% too large, and HSE06's 4%. At a Zn with spin in its d shell, the core's term that is left out can exceed the isotropic coupling. In six defects' cells in r²SCAN, four k-points moved the largest isotropic coupling by at most 3%, though in three the gap closed, so a larger cell, which wasn't tried, might not hold the electron so. LAK's and HSE06's values are at r²SCAN's structure, and would differ at their own. No second code has repeated a film.", "lab_check": "Against the largest principal values at ten nuclei, of interstitial Zn in ZnSe, H in CaF₂, muonium in MgO and the radicals ZnH, GaO and InO, HSE06's median miss was 5%, with eight within 30%, which passes our bars of 15% and three quarters. r²SCAN's was 5%, and LAK's 6%. But the only Ga and In among them, in GaO and InO, were 46 and 68% too small in HSE06, 30 and 44% in r²SCAN, and 10 and 12% in LAK. We found no measured coupling of a vacancy, or in a film.", "series": "Hyperfine couplings: added H atoms in amorphous In–Ga–Zn oxide (In:Ga:Zn = 3:1:1)", "cell": {"name": "cell 4, site 144", "atoms_with_no_defect": "In42 Ga14 Zn14 O98", "side_Å": 13.01, "film's_density_g/cm³": 6.27}, "charge": "0", "hydrogen_is": "H on metal", "about_this_form": ["This form is a minimum in r²SCAN, but not in HSE06. Relaxing it in HSE06 in our DFT code led to another structure, with a move of 1.8 Å and a formation energy about 2.9 eV lower, whose highest electron lies in the conduction band. All values here, HSE06's included, are at r²SCAN's structure."], "electrons": "one fewer than O²⁻, OH⁻, H⁻ and H₂ need, as with a neutral H atom or a hole on O", "energy_over_the_mean_of_the_two_neighbouring_charges'_forms_(at_−1,_the_one_that_was_searched_as_H⁻_on_metal)_in_HSE06_in_dft,_which_is_positive_if_this_form_is_never_the_stable_one_eV": 2.31, "spin's_spread": {"r²SCAN": 0.028, "LAK": 0.026, "HSE06": 0.023}, "atom_with_the_most_spin_in_its_sphere": {"r²SCAN": "O 144", "LAK": "O 144", "HSE06": "O 144"}, "nuclei,_which_are_any_H_and_the_atoms_with_the_most_spin_or_contact_density": [{"nucleus": "¹H of atom 168", "neighbours_(and_how_many_O_each_metal_has)": "In at 1.91 Å (5 O), Ga at 1.95 Å (4 O); nearest O at 1.99 and 2.27 Å", "spin_in_s,_p_and_d": {"r²SCAN": "0.168 0.002 0.000", "LAK": "0.167 0.001 0.000", "HSE06": "0.177 0.001 0.000"}, "isotropic_coupling_MHz": {"HSE06": 675}, "principal_values_MHz": {"HSE06": [671, 675, 681]}}, {"nucleus": "¹⁷O of atom 144", "neighbours_(and_how_many_O_each_metal_has)": "Zn at 1.99 Å (4 O), Zn at 2.08 Å (5 O), In at 2.17 Å (5 O), Zn at 2.22 Å (4 O); H at 1.99 Å", "from_the_defect_Å": 1.99, "in_the_perfect_film": "Zn at 1.96 Å (4 O), Zn at 2.06 Å (5 O), In at 2.08 Å (5 O), Zn at 2.14 Å (4 O)", "moved_from_there_Å": 0.08, "spin_in_s,_p_and_d": {"r²SCAN": "0.008 0.307 0.000", "LAK": "0.010 0.329 0.000", "HSE06": "0.009 0.340 0.000"}, "isotropic_coupling_MHz": {"HSE06": -53}, "principal_values_MHz": {"HSE06": [11, 12, -181]}}, {"nucleus": "¹⁷O of atom 103", "neighbours_(and_how_many_O_each_metal_has)": "Ga at 1.83 Å (4 O), Zn at 2.05 Å (4 O), In at 2.15 Å (6 O); H at 2.27 Å", "from_the_defect_Å": 2.27, "in_the_perfect_film": "Ga at 1.80 Å (4 O), Zn at 2.03 Å (4 O), In at 2.17 Å (6 O)", "moved_from_there_Å": 0.15, "spin_in_s,_p_and_d": {"r²SCAN": "0.002 0.067 0.000", "LAK": "0.003 0.069 0.000", "HSE06": "0.003 0.065 0.000"}, "isotropic_coupling_MHz": {"HSE06": -17.1}, "principal_values_MHz": {"HSE06": [-3.9, -4.3, -43.1]}}, {"nucleus": "⁶⁷Zn of atom 56", "neighbours": "O at 1.92, 1.96, 2.08, 2.08 and 2.19 Å; nearest metal Zn at 2.61 Å", "from_the_defect_Å": 3.9, "in_the_perfect_film": "O at 1.91, 1.98, 2.06, 2.11 and 2.25 Å; nearest metal Zn at 2.56 Å", "moved_from_there_Å": 0.03, "spin_in_s,_p_and_d": {"r²SCAN": "-0.005 0.001 0.023", "LAK": "-0.005 0.001 0.024", "HSE06": "-0.005 0.001 0.014"}, "isotropic_coupling_MHz": {"HSE06": -20.7}, "principal_values_MHz": {"HSE06": [-16.6, -21.2, -24.3]}}, {"nucleus": "⁶⁹Ga of atom 47", "neighbours": "O at 1.83, 1.83, 1.91 and 1.92 Å; H at 1.95 Å; nearest metal Ga at 3.04 Å", "from_the_defect_Å": 1.95, "in_the_perfect_film": "O at 1.80, 1.82, 1.88 and 1.89 Å; nearest metal Ga at 3.03 Å", "moved_from_there_Å": 0.12, "spin_in_s,_p_and_d": {"r²SCAN": "-0.008 0.000 0.017", "LAK": "-0.007 -0.001 0.017", "HSE06": "-0.008 0.001 0.017"}, "isotropic_coupling_MHz": {"HSE06": -157}, "principal_values_MHz": {"HSE06": [-138, -164, -169]}}, {"nucleus": "⁶⁷Zn of atom 57", "neighbours": "O at 1.99, 2.01, 2.02 and 2.05 Å; nearest metal Zn at 3.13 Å", "from_the_defect_Å": 2.4, "in_the_perfect_film": "O at 1.96, 2.03, 2.03 and 2.04 Å; nearest metal Zn at 3.12 Å", "moved_from_there_Å": 0.09, "spin_in_s,_p_and_d": {"r²SCAN": "-0.004 -0.004 0.001", "LAK": "-0.004 -0.004 0.001", "HSE06": "-0.004 -0.004 0.001"}, "isotropic_coupling_MHz": {"HSE06": -15.3}, "principal_values_MHz": {"HSE06": [-15.0, -15.3, -15.4]}}, {"nucleus": "¹¹⁵In of atom 23", "neighbours": "O at 2.07, 2.17, 2.18, 2.19 and 2.40 Å; H at 1.91 Å; nearest metal Zn at 3.05 Å", "from_the_defect_Å": 1.91, "in_the_perfect_film": "O at 2.08, 2.08, 2.17, 2.18 and 2.36 Å; nearest metal Zn at 3.01 Å", "moved_from_there_Å": 0.05, "spin_in_s,_p_and_d": {"r²SCAN": "-0.009 -0.001 0.019", "LAK": "-0.009 -0.003 0.018", "HSE06": "-0.012 -0.002 0.019"}, "isotropic_coupling_MHz": {"HSE06": -337}, "principal_values_MHz": {"HSE06": [-295, -353, -362]}}], "ESR_pattern's_standard_deviation_mT": {"whole": {"r²SCAN": 29.9, "LAK": 28.4, "HSE06": 37.3}, "without_the_nucleus_that_adds_most": {"r²SCAN": 13.4, "LAK": 13.3, "HSE06": 13.8}}, "run_times": ["r²SCAN single point with spin, and hyperfine couplings, in VASP (169 atoms): 2,623 s on 16 vCPUs (Intel Xeon).", "LAK single point with spin, and hyperfine couplings, in VASP (169 atoms): 1,357 s on 16 vCPUs (Intel Xeon).", "HSE06 single point with spin, and hyperfine couplings, in VASP (169 atoms): 4,226 s on 32 vCPUs (AMD EPYC)."]}